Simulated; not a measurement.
{"formula": "La2AuGa", "space_group": "P4/mmm", "property": "Bader charges", "method": {"name": "r²SCAN, with Bader's analysis of the density", "program": "our DFT code", "known_error": "In our tests on over 100 crystals, our DFT code's and VASP's mean charges of an element differed by 0.01 e in the median, and by about 0.3 e at most, in perchlorates, where our DFT code's match a calculation with all the electrons."}, "notes": ["A Bader charge is not an oxidation state: in a salt it's usually smaller, and in an alloy it also counts how the atoms share the space.", "Our own script averages the atoms' charges, and gives any maximum of the density on a bond between two like atoms of a non-metal or metalloid to those atoms.", "Electrons between the atoms, as in an electride, count as an atom's unless the density has a maximum there.", "The values leave out spin–orbit coupling."], "structure": {"cell": {"a": 3.725, "c": 7.744}, "sites": [["La", "2g", 0, 0, 0.2501], ["Au", "1c", 0.5, 0.5, 0], ["Ga", "1d", 0.5, 0.5, 0.5]], "relaxed_in": "r²SCAN", "starting_structure": "a calculated one from the Alexandria database"}, "values": {"mean_charges_e": {"La": 1.35, "Au": -1.42, "Ga": -1.28}, "mean_basin_volumes_Å3": {"La": 23.8, "Au": 30.7, "Ga": 29.2}}, "ground_state": {"method": "r²SCAN", "program": "our DFT code", "energy_above_hull_meV_per_atom": 66, "magnetic_order": "none"}, "run_times": {"this_property": ["Our DFT code, r²SCAN single point with Bader charges (4 atoms, 1,960 k-points): 34 s on 4 vCPUs (Intel Xeon)."]}}